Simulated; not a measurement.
{"title": "A matched pair for the selective deposition of HfO₂: HfCp₂Me₂, with no inhibitor, on Cu(111) and on AlN", "precursor": "HfCp₂Me₂ [bis(cyclopentadienyl)dimethylhafnium]", "series": ["Selective deposition: each precursor, with no inhibitor, on two surfaces. The first is bare Cu(111), and the second is AlN(0001), with NH₂ on three in four of the top Al atoms and NH₃ on the rest", "Selective deposition: HfCp₂Me₂ [bis(cyclopentadienyl)dimethylhafnium], with no inhibitor, on two surfaces. The first is bare Cu(111), and the second is each member in turn"], "method": "Plane-wave PAW DFT, on periodic slabs. Learned potentials quenched any glass and proposed the poses and paths, and r²SCAN+rVV10 refined the lowest, so it gives the structures, bond lengths and charges. The other functionals' energies are single points on those structures, with hybrids only where the slab has a gap. A lower pose or path may exist, and only a few sorts of first reaction were searched.", "known_errors": "Such calculations failed our test of whether they predict a measured selectivity. A kinetic rule, which we fixed beforehand, turned their energies into a call of growth on one surface, on the other, or with no selectivity. It was right for 22 of 50 published cases (44%), where always saying “no selectivity” is right for 25. Of the 25 selective cases it got 6 and had 3 backwards, and it called 9 of the other 25 selective. Where all the functionals agreed it was right for 19 of 38. On 24 further cases it got 11, as does that same guess. This tests the slabs, the energies and that rule together, and says nothing of any one energy's accuracy. The simpler comparisons of rates that are given here weren't tested themselves, and neither they nor the methods' agreement should be read as a forecast of whether or where a film grows. Each surface is one small, ideal patch, which is taken to stay as it is. A rate is that of the most reactive site that was found, however scarce, so a face with few such sites can seem as reactive as one with many. Steps, grain boundaries, dirt, later reactions, the precursor's decomposition in the gas and the growth of nuclei are left out, so a ratio of first steps' rates isn't a film's selectivity. This method's transition states missed our check against measurements: r²SCAN+rVV10 put 18 of 19, mostly of small molecules on silicon and metals, lower against the gas than experiments do, and was off by 0.38 eV on average (76% of their mean size, or 3.7 decades in a rate at 250 °C), and rev-vdW-DF2 by 0.30 eV (59%). A second check judged r²SCAN+rVV10's mean errors by pass marks that we fixed beforehand. Its measurements are mostly of small molecules, and its desorptions mostly of weakly bound ones, near 200 K. The 55 free-energy barriers to desorption from metals were 22% off, mostly too high, which passes, but is no better than guessing one value for all (rev-vdW-DF2 was 30% off, mostly too low, and misses). Without Au and Ag r²SCAN+rVV10's error is 32%, which would miss. The 31 on bare oxides and graphite were 18% off, which passes (rev-vdW-DF2 was 29% off, and misses). The 20 prefactors of desorption were 1.5 decades off, mostly too high, which only just passes, but is no better than guessing one value for all. The 16 free-energy barriers to a first reaction on metals were 26% off, mostly too low, which misses (rev-vdW-DF2 was 26% off, mostly too low, and misses). The 14 free-energy barriers to a layer's decomposition on metals were 51% off, mostly too high, which misses, and is no better than guessing one value for all (rev-vdW-DF2 was 50% off, and misses). The worst was four times too high, in a perfect layer that left its fragments no free site, and 3 more layers gave no value. The 10 chances that a precursor reacts at a collision were 4.2 decades off, too high in 8, which misses, and is no better than guessing one value for all (rev-vdW-DF2 was 4.0 decades off, too high in 8, and misses). About half of those references are our estimates from the dose that saturates a face, whereas the calculation is for its best site. The 12 chances that H₂ or CH₄ reacts at a collision with a metal were 1.6 decades off, too high in 12, which passes (rev-vdW-DF2 was 1.0 decades off, too high in 10, and passes). The 43 full layers' densities were 27% off, which misses. On metals the outcome was right for 42 of 43 molecules that react on heating, and 18 of 27 that leave whole, which misses. Another 5 of its slowest cases hadn't ended. No rate was checked for a precursor of Mo, Ru or Hf, on a native oxide, or for any precursor on a layer.", "definitions": "Energies are electronic ones, in eV, with no zero-point term. A binding energy, a top and a reaction energy count from the surface and the molecule apart, and are negative where they lie lower. A reaction's top is its highest saddle, or what stands in for one, and its products may lie higher still. Its barrier is that top above the whole molecule's bound state, as it's given. No barrier was searched between that state and the gas or a path's start, so the desorption barrier is taken as the binding's size. A reaction's values are those of the site where its path was followed, and its product may lie lower at another. A table of the fastest reaction's rates takes each method's own fastest at each temperature. A star marks what is bound to the surface, and ·H a molecule or ligand that has taken up a hydrogen.", "rates": {"about": "Rates are by transition-state theory, from each named method's energies on r²SCAN+rVV10's structures, with a value for each temperature. The spread is the range of the methods' logarithms. rev-vdW-DF2 and optB88-vdW are close kin, so their agreement shows little. Gases are ideal, with their translation, rigid rotation, symmetry number and spin. Calculated vibrations are r²SCAN+rVV10's harmonic ones, of the whole molecule and of the surface's light atoms that it engages. A small imaginary one counts as real, and any under 50 cm⁻¹ is raised to that. Estimated vibrations come from a rule of ours, which turns a gas's rigid motions into soft vibrations and is fitted to calculated ones, so their prefactors are only typical ones. On 919 calculated states, most of them outside that fit, it misses the free energy's thermal part by 12% on average (about 13-fold in a rate at 280 °C), and by far more with bulky ligands, so it's shifted to match a like calculated state where there is one. Every site is taken to cover 0.2 nm², to match the calculated one, to ignore its neighbours and to trap each molecule that strikes it while it's empty. Desorption follows from that by detailed balance. “At once” marks a constant over kT/h, about 10¹³ s⁻¹, where this theory fails and no spread is given. A reaction's rate is how fast an unreacted site is converted for good, if that were its only reaction. A product can fall back until its by-product leaves, or until a further step uses it up, which is assumed to take a second. Only the time that a site spends unreacted is counted, so a rate can exceed that step's. An H atom that splits off an arriving molecule on a metal is assumed not to return. The rate includes the wait for a molecule, so it can't exceed the collisions, and methods that all reach that limit may still differ on the barrier. Tunnelling, other conformers and a weakly bound molecule's free gliding are left out, so the spread isn't the whole error. These are single steps on an ideal face, and not rates of growth.", "celsius": [150, 250, 350], "pressures_Pa": {"precursor": 10}}, "surfaces": {"Cu(111)": {"is": "bare Cu(111)", "work_function_eV": {"r²SCAN+rVV10": 4.93}}, "AlN": {"is": "AlN(0001), with NH₂ on three in four of the top Al atoms and NH₃ on the rest", "note": "The slab is undoped, so the field of the crystal's spontaneous polarisation isn't screened by carriers. Its lowest empty level lies at its back, which narrows its gap and can take an adsorbate's electron.", "slab's_band_edges_from_the_vacuum_eV": {"r²SCAN+rVV10": {"highest_filled": -5.23, "lowest_empty": -2.35}, "HSE06-D3(BJ)": {"highest_filled": -5.87, "lowest_empty": -2.41}}}}, "precursor_on_the_clean_surfaces": {"Cu(111)": {"cell": "0.88 nm², 64 atoms before the gas, 4×4 k-points and 510 eV", "whole_molecule": {"held_by": "no bond or hydrogen bond, going by distances", "shortest_distances_Å": {"its H to the face's Cu": 1.99}, "bader_charge_of_the_bound_molecule_e": 0.03, "binding_energy_eV": {"r²SCAN+rVV10": -0.93, "rev-vdW-DF2": -0.69, "optB88-vdW": -0.87, "spread": "0.24 eV (26%)"}, "vibrations": "calculated", "desorption": {"log10_prefactor_per_second_at_250_C": 17.3, "log10_rate_constant_per_second": {"r²SCAN+rVV10": [7.1, 9.0, 10.4], "rev-vdW-DF2": [9.9, 11.3, 12.3], "optB88-vdW": [7.8, 9.7, 10.9], "spread": [2.8, 2.3, 1.9]}}}, "fastest_reaction_by_r²SCAN+rVV10_at_250_C": {"equation": "HfCp₂Me₂ → C₁₂H₁₅Hf* + H*, by C–H scission", "doubts": ["Some of these results are doubtful; see the notes after them."], "sort": "scission of one of its C–H bonds", "lengths_at_its_top_Å": {"C–H, parting": 1.7}, "bader_charge_of_the_gas's_atoms_at_its_end_e": -0.74, "barrier_eV": {"r²SCAN+rVV10": 1.18, "rev-vdW-DF2": 1.3, "optB88-vdW": 1.38, "spread": "0.20 eV (17%)"}, "top_eV": {"r²SCAN+rVV10": 0.25, "rev-vdW-DF2": 0.61, "optB88-vdW": 0.52, "spread": "0.36 eV (144%)"}, "reaction_energy_eV": {"r²SCAN+rVV10": -0.82, "rev-vdW-DF2": -0.26, "optB88-vdW": -0.34, "spread": "0.56 eV (68%)"}, "vibrations": "calculated", "log10_prefactor_per_second_at_250_C": 12.9, "notes_on_the_results": {"doubts": ["By r²SCAN+rVV10 at 250 °C its H could return within a second, so its rate holds only if that H is carried off.", "Its reaction energy is that of a lower form of the product, to which no way was calculated."]}}, "log10_rate_of_the_fastest_reaction_per_site_per_second": {"r²SCAN+rVV10": [-2.2, -1.9, -1.6], "rev-vdW-DF2": [-6.4, -5.3, -4.5], "optB88-vdW": [-5.3, -4.4, -3.8], "spread": [4.2, 3.4, 2.9]}, "other_reactions": [{"equation": "HfCp₂Me₂ → HfC₁₁H₁₃* + CH₃*", "doubts": ["Some of these results are doubtful; see the notes after them."], "r²SCAN+rVV10": {"top_eV": -0.33, "reaction_energy_eV": -0.92}, "notes_on_the_results": {"doubts": ["Its top is a constrained structure, and no saddle.", "At 250 °C its product mostly falls back.", "On its path the molecule comes near its periodic image, so the values include that contact."]}}, {"equation": "HfCp₂Me₂ → Hf(C₅H₅)₂Me* + Me*", "doubts": ["Its top is the highest structure on the lowest way through all that DFT's search calculated, and may be no true saddle.", "Some of these results are doubtful; see the notes after them."], "r²SCAN+rVV10": {"top_eV": -0.36, "reaction_energy_eV": -0.95}, "notes_on_the_results": {"doubts": ["At 250 °C its product mostly falls back.", "Its top has no imaginary vibration among the atoms that were moved, so it's very flat, or needs more of the face to move."]}}, {"equation": "HfCp₂Me₂ → Hf(C₅H₅)Me₂* + C₅H₅*", "doubts": ["Some of these results are doubtful; see the notes after them."], "r²SCAN+rVV10": {"top_eV": 0.23, "reaction_energy_eV": -0.96}, "notes_on_the_results": {"doubts": ["At 250 °C its product mostly falls back.", "On its path the molecule comes near its periodic image, so the values include that contact."]}}]}, "AlN": {"cell": "1.00 nm², 144 atoms before the gas, 1×1 k-points and 510 eV", "whole_molecule": {"held_by": "no bond or hydrogen bond, going by distances", "shortest_distances_Å": {"its H to the face's N": 2.58}, "bader_charge_of_the_bound_molecule_e": -0.02, "binding_energy_eV": {"r²SCAN+rVV10": -0.68, "rev-vdW-DF2": -0.59, "optB88-vdW": -0.82, "HSE06-D3(BJ)": -0.74, "ωB97M-V": -0.8, "spread": "0.23 eV (34%)"}, "vibrations": "calculated", "desorption": {"log10_prefactor_per_second_at_250_C": 17.2, "log10_rate_constant_per_second": {"r²SCAN+rVV10": [10.3, 11.7, 12.5], "rev-vdW-DF2": [11.5, 12.6, "at once"], "optB88-vdW": [8.7, 10.3, 11.4], "HSE06-D3(BJ)": [9.6, 11.1, 12.1], "ωB97M-V": [9.0, 10.6, 11.6], "spread": [2.8, 2.3, null]}}}, "fastest_reaction_by_r²SCAN+rVV10_at_250_C": {"equation": "N–H* + HfCp₂Me₂ → N–Hf(C₅H₅)₂Me* + CH₄", "doubts": ["Its top is the highest structure on the lowest way through all that DFT's search calculated, and may be no true saddle.", "Some of these results are doubtful; see the notes after them."], "sort": "exchange of its Me with the face's N–H", "lengths_at_its_top_Å": {"N–H, parting": 1.68, "Hf–C, parting": 2.4, "H–C, forming": 1.23, "Hf–N, forming": 4.08}, "barrier_eV": {"r²SCAN+rVV10": 2.32, "rev-vdW-DF2": 2.25, "optB88-vdW": 2.31, "HSE06-D3(BJ)": 2.41, "spread": "0.16 eV (7%)"}, "top_eV": {"r²SCAN+rVV10": 1.63, "rev-vdW-DF2": 1.66, "optB88-vdW": 1.49, "HSE06-D3(BJ)": 1.67, "spread": "0.18 eV (11%)"}, "reaction_energy_with_the_by_product_in_the_gas_eV": {"r²SCAN+rVV10": -0.12, "rev-vdW-DF2": 0.03, "optB88-vdW": -0.3, "HSE06-D3(BJ)": -0.29, "spread": "0.33 eV (275%)"}, "the_same_with_the_product_settled_to_a_lower_form_which_the_rates_do_not_use_eV": {"r²SCAN+rVV10": -0.44, "rev-vdW-DF2": -0.26, "optB88-vdW": -0.59, "HSE06-D3(BJ)": -0.62, "spread": "0.36 eV (82%)"}, "desorption_barrier_of_the_by_product_eV": {"r²SCAN+rVV10": 0.22, "rev-vdW-DF2": 0.22, "optB88-vdW": 0.3, "HSE06-D3(BJ)": 0.24, "spread": "0.08 eV (36%)"}, "vibrations": "calculated and estimated", "log10_prefactor_per_second_at_250_C": 11.9, "notes_on_the_results": {"doubts": ["An approximate top stands in for its transition state, so its rate is rough."]}}, "log10_rate_of_the_fastest_reaction_per_site_per_second": {"r²SCAN+rVV10": [-20.9, -17.2, -14.6], "rev-vdW-DF2": [-21.2, -17.5, -14.9], "optB88-vdW": [-19.2, -15.8, -13.5], "HSE06-D3(BJ)": [-21.3, -17.6, -14.9], "spread": [2.1, 1.8, 1.4]}, "other_reactions": [{"equation": "N–H* + HfCp₂Me₂ → N–Hf(C₅H₅)Me₂* + CpH", "doubts": ["Some of these results are doubtful; see the notes after them."], "r²SCAN+rVV10": {"top_eV": 1.89, "reaction_energy_with_the_by_product_in_the_gas_eV": 0.24}, "notes_on_the_results": {"doubts": ["On its path the molecule comes near its periodic image, so the values include that contact."]}}]}}, "comparison": {"about": "These are calculated steps on ideal slabs, and no forecast of whether or where a film grows, even where the methods agree. A rule that we built on such steps called 22 of 50 published cases of selective deposition rightly (44%), where always saying “no selectivity” gets 25. What follows comes from the same states as the rates above. The precursor's uptake is how often an empty site gains it for at least a second. Where the bound molecule stays that long, every collision is assumed to count, less any that a calculated saddle before that state turns back. Otherwise it's the collisions times the chance of its likeliest reaction that leaves its central atom there. It has a range where a product can fall back or carry that atom off, or where the whole molecule, if it ignored its neighbours, would fill most sites but leaves within a second, as the further step that uses that state up takes a second or no time. Where r²SCAN+rVV10 has a by-product leave within that second, its calculated exit is the further step, and gives no range.", "log10_of_the_precursor's_uptake_on_Cu(111)_over_that_on_AlN": {"r²SCAN+rVV10": ["18.7 to 22.7", "15.3 to 18.3", "13.0 to 15.3"], "rev-vdW-DF2": ["14.9 to 18.6", "12.2 to 14.9", "10.4 to 12.4"], "optB88-vdW": ["13.9 to 17.8", "11.4 to 14.3", "9.7 to 11.9"], "spread": [4.9, 4.0, 3.4]}, "at_250_C": "By r²SCAN+rVV10, on Cu(111) the precursor is taken up by reacting (HfCp₂Me₂ → C₁₂H₁₅Hf* + H*, by C–H scission), at about 10^-2 s⁻¹, or at very roughly 10^1 s⁻¹ if the product of another path (HfCp₂Me₂ → Hf(C₅H₅)₂Me* + Me*), which can fall back, is used up at once. On Cu(111) that holds only if the H that it loses doesn't return, which is unlikely unless it reacts further, as the step is uphill in free energy even with that H gone as H₂. On AlN the precursor is taken up by reacting (N–H* + HfCp₂Me₂ → N–Hf(C₅H₅)₂Me* + CH₄), at under 10^-10 s⁻¹. On AlN the top is approximate, so the rate is rough. On AlN part of that reaction's way has no calculated top, so the rate may be too high. Its calculated uptake is at least tenfold faster on Cu(111) by all 3 methods."}, "run_times": {"about": "Measured hours of all the calculations that this pair draws on, most of which other records share. A card is a GPU.", "programs": ["dft", "dft", "PET-MAD-S 1.6.0", "dft-python", "simple-dftd3 1.7"], "r²SCAN+rVV10": {"core_hours": 1470.76}, "rev-vdW-DF2": {"core_hours": 68.17}, "optB88-vdW": {"core_hours": 68.32}, "HSE06-D3(BJ)": {"core_hours": 9.07, "card_hours": 0.01}, "ωB97M-V": {"core_hours": 6.4, "card_hours": 0.01}, "searches, and other runs": {"core_hours": 327.04, "card_hours": 0.11}}}